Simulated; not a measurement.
{"formula": "TiPd9Al2", "space_group": "P4/mmm", "property": "optical response and colour of a metal", "method": {"name": "r²SCAN", "program": "dft", "known_error": "In our tests on 21 metals, its reflectance near 633 nm missed the measured one by 4 percentage points in the median, but by 19 to 28 in copper, TiN and AuAl₂, and in an earlier test by 38 in VN."}, "notes": ["The spectrum is that of independent particles, without local fields or spin–orbit coupling. The free electrons' damping isn't calculated, but taken as 0.1 eV. The transitions between bands are smeared by 0.1 eV, and their lifetimes, which would smooth peaks and dips, are left out.", "A reflectance is a flat surface's at normal incidence, and the colour is that of its mirror reflection in daylight. They and ε are means over polarisations. The film is free-standing and has that mean ε, and the sunlight is AM1.5G. The sphere is far smaller than the wavelength, and a value for a range is a mean over photon energy. The dip is the lowest clear local minimum from 390 to 750 nm, and its place is only rough.", "The lowest plasmon is taken as the first energy at which ε₁ rises through zero with an ε₂ under 2, or under 5 if that zero is sharp."], "values": {"unscreened_plasma_energy_of_free_electrons_eV": 3.59, "least_unscreened_plasma_energy_over_polarisations_eV": 3.01, "polarisation_of_plasmon_and_onset": "across c", "lowest_plasmon_eV": null, "interband_onset_eV": null, "reflectance_percent": {"450 nm": 60, "550 nm": 67, "633 nm": 65, "650 nm": 64}, "permittivity_at_633_nm": {"ε1": -1.6, "ε2": 42}, "dip_in_reflectance": {"wavelength_nm": 420, "reflectance_percent": 58}, "interband_ε2": {"0.5 eV": 55, "0.75 eV": 49, "1 eV": 29, "1.25 eV": 37, "1.5 eV": 38, "2 eV": 41, "3 eV": 17, "5 eV": 5.4}, "plasmonic_quality_−ε1/ε2_at_633_nm": 0.04, "colour_CIELAB": {"L*": 85, "a*": -2, "b*": 5, "C*": 6}, "sunlight_absorbed_by_an_opaque_piece_percent": 37, "daylight_through_a_10_nm_film_percent": 13, "width_of_hyperbolic_range_eV": 0.0, "absorption_of_a_small_sphere_in_water_um2_per_um3": {"400 to 700 nm": 11, "700 to 1350 nm": 3.3}, "mean_interband_ε2_from_800_to_2500_nm": 41}, "structure": {"cell": {"a": 3.891, "c": 11.569}, "sites": [["Ti", "1a", 0, 0, 0], ["Pd", "1c", 0.5, 0.5, 0], ["Pd", "2e", 0, 0.5, 0.5], ["Pd", "2h", 0.5, 0.5, 0.3327], ["Pd", "4i", 0, 0.5, 0.1663], ["Al", "2g", 0, 0, 0.3381]], "relaxed_in": "r²SCAN", "starting_structure": "a calculated one from the Alexandria database"}, "ground_state": {"method": "r²SCAN", "program": "dft", "energy_above_hull_meV_per_atom": 19, "magnetic_order": "none"}, "notes_on_the_results": {"notes": ["The free electrons' plasma energy is 3.59 eV (3.9 across c and 3.0 along c). The plasmon is given for light polarised across c, where the crystal conducts best. That polarisation's ε₁ first rises through zero at 0.83 eV, but with an ε₂ of 32 that is too damped to count as a plasmon. That polarisation has no plasmon up to 24 eV.", "Up to 8 eV, the mean ε₂ of the transitions between bands has a local peak of 42 at 1.9 eV. For light polarised across c, the ε₂ of the transitions between bands is already over 1 at 0.3 eV, the lowest energy that is looked at, so no onset is given.", "The absorption of a small sphere of it in water has no strong, clear peak between 0.5 and 5 eV, but rises to 97 μm² per μm³ by 5 eV. The sphere's plasmon needs ε₁ near −3.5 and a small ε₂.", "From 0.38 eV to 0.78 eV, ε₁ is negative for one polarisation and positive for another, and that is the widest of several such stretches. But to count as hyperbolic it has to be larger in size than ε₂ in both, and no such range is 0.05 eV wide. Within that stretch it comes nearest at 0.45 eV, where ε is −16 + 70i across c and 15 + 61i along c."]}, "run_times": {"this_property": ["r²SCAN single point with independent-particle optics (12 atoms, 384 k-points, 192-point k-mesh for the optics, 196 bands, k·p interpolation between the k-points): 2.5 min on 4 vCPUs (AMD EPYC)."]}}